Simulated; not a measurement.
{"kind": "the pinning of a ferroelectric domain wall by a point defect", "material": "HfO₂", "phase": "the polar orthorhombic phase (Pca2₁), with its long axis a, its polar and spacer layers of oxygen stacked along b, and its polar axis c. Its non-polar parent is taken as the cubic fluorite", "condition": "on its own relaxed lattice", "wall": "180° wall on (010), with the tetragonal pattern kept and the polar layers in register", "domains": "B is A under the operation (−a,b,−c) about a cation's site of the cubic fluorite. The tetragonal pattern is the oxygen columns' alternating shift along a.", "route": "As the wall moves, each oxygen stays within its own tetrahedron of cations.", "defect": "an interstitial O, with a charge of −2", "site": "at (0, 0, 0.5) of the non-polar parent's cell", "method": "Plane-wave PAW DFT at 0 K, with no applied field and no zero-point energy, in our DFT code, whose builds are named with the runs below. The main method is r²SCAN+rVV10, on whose forces the structures were relaxed. The periodic cell has 216 sites and two walls, and is 45 Å long. Its vectors are held at the clean cell's, midway through a step. The defect repeats every 7.3 Å along the wall, one to 53 Å², and every energy is for that area. A uniform background balances its charge, with no correction. Its images make a charged sheet, whose field can attract a wall that is more polarisable than a domain. One wall was put at 4 places, 5.0 Å apart. At each, the defect began on its own site, wherever the switching had carried that, and its diffusion wasn't searched. Deep in a domain the defect lies 13.8 Å or more from either wall. Each time DFT relaxed it, the learned potential PET-MAD then relaxed 11 shaken copies, and DFT tried the lowest other forms that it found, and those from the wall's other places, if any. PET-MAD also relaxed up to 16 starts each time with one nearby oxygen moved by about 1 Å. DFT tried up to three low forms from those, and any like forms from the other places, short of a hop, which lowered 2 of the 6 structures, by up to 0.22 eV. At its lowest place, the host's moves and any empty site count from a clean cell whose wall lies only about there, which can shift them by 0.1 Å or more. A climbing elastic band joins each place to the next. It began on the clean wall's path, and on another too where PET-MAD found a lower one from other orders of the moving rows. The values in r²SCAN, PBEsol, LDA and HSE06 are single points on the main method's structures, stretched to each one's own lattice, which tend to agree better than separate relaxations would. At this wall the LDA can favour the form halfway through a step, where it usually has no point. So its barriers, which count from a band's ends, can lie far under its highest climbs, as they did by 21 to 69% in three alloys that are rich in Zr. Our DFT code's energies are on a shifted 2×2×1 k-mesh, at a cutoff of 540 eV (510 in HSE06). Its search for lower electronic states was on for each of those points, which were closed shells, without spin.", "numerical_checks": "For 55 cases in AlN, GaN and ZnO, a cell of 1.5 or 2 times the area, with longer columns, changed 54 bindings by 0.012 eV on average (7% of their mean size, and 0.15 eV at most, though some under 0.04 eV rose by half or more), and one by 0.22 eV, or 46% (GaN's N vacancy with a charge of +3, which took another form in the wider cell). But the barrier through the defect, less the clean wall's, fell in 46 of the 47 that have one, on average by about 100% of its mean size, and in nine enough to change its sign. For three defects in PbTiO₃, at 2.25 times the area, those two changes were 27% and 87%. For six at HfO₂'s Pbca wall, at twice the area, they were 7% and 104%, and for a charged vacancy the second changed sign. At another of HfO₂'s (010) walls three bindings fell by 8 to 38%, most for a charged vacancy that had held the wall partway through a step. So barriers, and such bindings, hold only for the cell that is named. Other walls of fluorites, and the niobates, hadn't been compared so. In 16 cases VASP's bindings on the same structures differed by 4% on average. Three times as many shaken copies changed none of 15 defects in AlN, HfO₂ and PbTiO₃ by over 1 meV, but shakes can miss a lower form altogether. Only fluorites can have had such starts, and the method says if they did. ", "series": ["The 180° wall on (010), with the tetragonal pattern kept and the polar layers in register, moving so that each oxygen stays within its own tetrahedron of cations, in HfO₂, on its own relaxed lattice, with a defect at (0, 0, 0.5) of the non-polar parent's cell, in a supercell of 216 sites, changing the defect", "The 180° wall on (010), with the tetragonal pattern kept and the polar layers in register, moving so that each oxygen stays within its own tetrahedron of cations, with an interstitial O, with a charge of −2, at (0, 0, 0.5) of the non-polar parent's cell, in a supercell of 216 sites, changing the crystal"], "lab_check": "No measured wall energy, barrier or binding energy was found for HfO₂ or ZrO₂, so these values are unchecked. Of the first twelve 180° walls calculated in Hf₀.₅Zr₀.₅O₂, the main method's lowest is the one that is locally Pbca, which is the one that has been imaged (PMC8814215). That is a weak test, since earlier calculations agree. A preprint's line scans find more La at two of HfO₂'s walls than in the domains (arXiv:2603.15041), and our mark, set beforehand, was that La paired with a vacancy binds by over 0.05 eV at more than half of the walls. It does so at four of the six that were calculated, one of them by only 0.07 eV, and the other two give no binding, since the vacancy hops. That too is weak, as it tests only a sign, and our rule for telling a hop was settled after those runs.", "doubts": ["The defect's own distortion blurs where the wall lies, so the wall's places are only numbered, as the bands join them. A wall can slide as it relaxes, and several starts can end as one, so the numbered places needn't be those where it was put, nor evenly spaced.", "Some of these results are doubtful; see the notes after them."], "frame": "The wall lies in the xy plane, with the domain A above it and B below, and a step moves it upwards, so that B grows. From the non-polar parent, A's cations are shifted against its anions towards +x, and B's towards −x, and at a 90° wall both towards +z as well. A row is a line of atoms along x.", "meanings": "The binding energy is how far the lowest of the wall's places lies below the defect deep in the domain that it prefers. It's about zero or negative for a defect that repels the wall. The highest climb is the largest rise from any place to a later one as the wall passes, where steps beyond those calculated are taken to have the clean barrier.", "binding_energy_eV": {"r²SCAN+rVV10": 0.073, "r²SCAN": 0.131, "PBEsol": 0.083, "LDA": 0.029, "HSE06": 0.154}, "energy_deep_in_B_less_that_deep_in_A_eV": {"r²SCAN+rVV10": -0.001, "r²SCAN": -0.001, "PBEsol": -0.001, "LDA": -0.001, "HSE06": 0.0}, "clean_wall's_barrier_eV": {"r²SCAN+rVV10": 0.264, "r²SCAN": 0.282, "PBEsol": 0.234, "LDA": 0.191, "HSE06": 0.254}, "highest_climb_to_pass_the_defect_upwards_and_downwards_eV": {"r²SCAN+rVV10": [0.591, 0.59], "r²SCAN": [0.584, 0.583], "PBEsol": [0.539, 0.537], "LDA": [0.53, 0.529], "HSE06": [0.578, 0.578]}, "agreement": "The methods agree on the sign of the defect's binding energy to the wall, and span 81% of the largest value. The methods agree on the sign of the highest climb to pass the defect, in the harder direction, less the clean wall's barrier, and span 11% of the largest value.", "as_the_wall_passes": {"states": ["defect deep in A, in a changed form", "wall at place 1", "top of band 1", "wall at place 2", "top of band 2", "wall at place 3", "top of band 3", "wall at place 4", "defect deep in B, in a changed form"], "energies_eV": {"r²SCAN+rVV10": [0.0, -0.066, 0.109, -0.074, 0.517, -0.073, 0.109, -0.065, -0.001], "r²SCAN": [0.0, -0.118, 0.046, -0.131, 0.452, -0.131, 0.046, -0.117, -0.001], "PBEsol": [0.0, -0.058, 0.092, -0.084, 0.455, -0.082, 0.092, -0.058, -0.001], "LDA": [0.0, -0.023, 0.143, -0.03, 0.5, -0.029, 0.143, -0.022, -0.001], "HSE06": [0.0, -0.155, 0.016, -0.141, 0.424, -0.14, 0.016, -0.155, 0.0]}}, "in_r²SCAN+rVV10": {"clean_wall_energy_mJ_per_m2": 420, "single_domain": {"lattice_Å": {"a": 5.231, "b": 5.018, "c": 5.043}, "change_of_polarisation_as_the_wall_passes_by_Berry_phases_µC_per_cm2": 108.0}, "deep_in_A": {"an interstitial O": {"distances_to_the_nearest_counter_ions_Å": [2.01, 2.04, 2.14, 3.31], "Bader_charge": -1.32}, "furthest_move_of_a_host_atom": "O, by 1.20 Å"}, "deep_in_B": {"an interstitial O": {"distances_to_the_nearest_counter_ions_Å": [2.01, 2.04, 2.14, 3.31], "Bader_charge": -1.32}, "furthest_move_of_a_host_atom": "O, by 1.20 Å"}, "at_the_lowest_of_the_wall's_places": {"an interstitial O": {"distances_to_the_nearest_counter_ions_Å": [2.09, 2.12, 2.12, 2.58], "Bader_charge": -1.32}, "furthest_move_of_a_host_atom": "O, by 0.79 Å"}}, "from_the_last_filled_level_to_the_first_empty_one_on_the_k-mesh_deep_in_A_deep_in_B_and_at_the_lowest_place_eV": {"about": "The charged sheet bends the bands across this cell, which can narrow these by 1 eV or more, and in a squat cell its images can widen them. So they're neither the crystal's gap nor a lone defect's level.", "r²SCAN+rVV10": [3.84, 3.82, 3.68], "HSE06": [4.84, 4.82, 4.68], "with_the_walls_and_no_defect": {"r²SCAN+rVV10": 4.94, "HSE06": 6.09}}, "structure_in_r²SCAN+rVV10": {"about": "The atoms within 3.9 Å of the defect at the lowest of the wall's places, in Å from it.", "atoms": ["O 0.000 0.000 0.000", "Hf -2.053 -0.114 0.357", "Hf 0.303 2.085 0.231", "Hf 0.167 -0.450 -2.065", "O 1.719 0.750 -1.318", "O -0.914 1.060 1.935", "O -1.588 1.735 -0.617", "O -0.847 -1.797 1.408", "O -1.709 -1.103 -1.360", "O 1.666 1.116 1.583", "Hf 0.377 -0.438 2.516", "O 1.740 -1.506 1.289", "O 1.105 -2.163 -1.333", "Hf 2.947 -0.059 0.234", "Hf 0.480 -3.074 0.345", "O 0.891 3.050 -1.430", "O -0.820 0.936 -3.366", "O -0.809 3.567 1.276", "O -3.340 -1.518 1.293", "O -1.137 -3.641 -0.778"]}, "notes_on_the_results": {"doubts": ["Deep in A the defect shifted 1 of the rows beside it by over a third of a reversal.", "Deep in B the defect shifted 1 of the rows beside it by over a third of a reversal.", "In 2 of the 6 relaxed structures, which are marked below, a host atom lies over 1 Å from its place in the clean cell, so the defect has changed its form there. Any value that rests on them includes that change, which in so narrow a cell can take in a whole layer of oxygen. Such a layer can be half reversed, so the wall's places are then only nominal, a lower form at one place may have been refused as another's, and one step's barrier isn't like for like with other defects'.", "The extra oxygen is just like the host's, and can hold its own layer partly reversed. So two neighbouring places below can be the same wall with that oxygen moved sideways, and no one barrier is given for a step through the defect.", "The defect has a changed form in both domains but not at 4 of the wall's places, so the barriers include undoing it. They're too high if it was only missed there, or was refused as a hop."]}, "run_times": ["r²SCAN+rVV10 relaxation of the unit cell in our DFT code, with starts or steps proposed by the learned potential PET-MAD, and its Berry phases (12 atoms): 73 s on 8 vCPUs (AMD EPYC).", "r²SCAN+rVV10 relaxations and elastic bands of a clean wall in our DFT code, with starts or steps proposed by the learned potential PET-MAD (108 atoms): 2,751 s on 8 vCPUs (AMD EPYC).", "r²SCAN+rVV10 single points in our DFT code, with a search for lower electronic states (108 atoms): 905 s on 8 vCPUs (AMD EPYC).", "r²SCAN+rVV10 relaxations and elastic bands of the clean wall in the defect's cell, in our DFT code, with starts or steps proposed by the learned potential PET-MAD (216 atoms): 2,625 s on 32 vCPUs (AMD EPYC).", "r²SCAN+rVV10 relaxations of the defect with the wall at one place, in our DFT code, with starts or steps proposed by the learned potential PET-MAD, 6 runs (217 atoms): 735 to 1,455 s each on 16 vCPUs (AMD EPYC, Intel Xeon).", "r²SCAN+rVV10 relaxations in our DFT code, where the defect's forms at the wall's places differed, from each other's, 2 runs (217 atoms): 2,881 to 3,046 s each on 16 vCPUs (Intel Xeon).", "a search by the learned potential PET-MAD for forms of the defect with one anion moved far, and r²SCAN+rVV10 relaxations in our DFT code of any low ones, 6 runs (217 atoms): 163 to 765 s each on 16 vCPUs (AMD EPYC, Intel Xeon).", "r²SCAN+rVV10 elastic bands of one step of the wall, in our DFT code, with starts or steps proposed by the learned potential PET-MAD, 3 runs (217 atoms): 2,565 to 4,763 s each on 16 vCPUs (Intel Xeon).", "r²SCAN+rVV10 single points in our DFT code, with a search for lower electronic states, 2 runs (216 to 217 atoms): 1,195 to 2,734 s each on 16 vCPUs (AMD EPYC).", "r²SCAN relaxation of the unit cell in our DFT code, with starts or steps proposed by the learned potential PET-MAD, and its Berry phases (12 atoms): 61 s on 8 vCPUs (AMD EPYC).", "r²SCAN single points in our DFT code, with a search for lower electronic states, 2 runs (216 to 217 atoms): 1,281 to 2,708 s each on 16 vCPUs (AMD EPYC).", "PBEsol relaxation of the unit cell in our DFT code, with starts or steps proposed by the learned potential PET-MAD, and its Berry phases (12 atoms): 63 s on 8 vCPUs (AMD EPYC).", "PBEsol single points in our DFT code, with a search for lower electronic states, 2 runs (216 to 217 atoms): 302 to 611 s each on 16 vCPUs (AMD EPYC).", "LDA relaxation of the unit cell in our DFT code, with starts or steps proposed by the learned potential PET-MAD, and its Berry phases (12 atoms): 55 s on 8 vCPUs (AMD EPYC).", "LDA single points in our DFT code, with a search for lower electronic states, 2 runs (216 to 217 atoms): 310 to 712 s each on 16 vCPUs (AMD EPYC).", "HSE06 relaxation of the unit cell in our DFT code, with starts or steps proposed by the learned potential PET-MAD (12 atoms): 63 s on 8 vCPUs (AMD EPYC).", "HSE06 single points in our DFT code, with a search for lower electronic states (216 atoms): 168 s on one H200.", "HSE06 single points in our DFT code, with a search for lower electronic states (217 atoms): 17,482 s on 32 vCPUs (Intel Xeon)."]}